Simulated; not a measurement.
{"formula": "CaFe4Ge6", "space_group": "I-42m", "property": "magnetic ground state among collinear orders", "method": {"name": "r²SCAN", "program": "dft", "known_error": "On metals of V to Ni other than oxides and halides in our tests, it told rightly whether a magnet has a net moment or is an antiferromagnet in 82 of 96, made strong magnets' net moments 14% too large on average, and gave moments to 13 of 22 that have no magnetic order. Its competing phases and elements may have used any of our builds. Put on one zero, their energies agreed within 0.13 meV per atom in nine of ten, but about one magnetic run in fifty ended in another state."}, "notes": ["The moments are spins alone, and a site's is that within a sphere whose radius is about 0.4 of its atom's shortest bond.", "A label such as Ge2 counts that element's sites, in the structure's order.", "r²SCAN puts the magnetic metals Cr, Fe and Co too low in energy beside many of their compounds, so one that has been made can seem unstable, most of all where that element is among its competing phases.", "Plain r²SCAN's moments in the antiferromagnetic metals that we tested were about right where the measured ones are large, but 1 to 2 μB too high where those are about 2 μB or less. Plain r²SCAN also gives moments, small or large, to many metals that have no magnetic order."], "caution": "Some of these results are doubtful; see the notes after them.", "structure": {"cell": {"a": 6.289, "c": 8.77}, "sites": [["Ca", "2a", 0, 0, 0], ["Fe", "8i", 0.1581, 0.1581, 0.4156], ["Ge", "4c", 0, 0.5, 0], ["Ge", "8i", 0.1866, 0.1866, 0.703]], "relaxed_in": "r²SCAN", "starting_structure": "a calculated one from the Open Quantum Materials Database"}, "values": {"magnetic_order": "antiferromagnetic", "kind_of_order_is_decided_in_this_method": true, "net_moment_μB_per_formula_unit": 0.0, "site_moments_μB": {"Fe": [1.78, -1.78, 1.57, -1.57], "Ge2": [0.09, -0.09, 0.04, -0.04]}, "list_of_orders": [{"order": "the ground state's order (spins opposed in none of the Fe–Fe pairs at 2.45 Å, half at 4.39 Å and half at 4.63 Å)", "energy_meV_per_magnetic_atom": -87}, {"order": "spins opposed in half of the Fe–Fe pairs at 2.45 Å, half at 4.39 Å and none at 4.63 Å", "energy_meV_per_magnetic_atom": -64}, {"order": "spins opposed in none of the Fe–Fe pairs at 2.45 Å, all at 4.39 Å and all at 4.63 Å", "energy_meV_per_magnetic_atom": -52}, {"order": "spins opposed in half of the Fe–Fe pairs at 2.45 Å, half at 4.39 Å and half at 4.63 Å", "energy_meV_per_magnetic_atom": -50}, {"order": "spins opposed in all of the Fe–Fe pairs at 2.45 Å, all at 4.39 Å and none at 4.63 Å", "energy_meV_per_magnetic_atom": -2.1}, {"order": "parallel spins (0.7 μB on Fe)", "energy_meV_per_magnetic_atom": 0}]}, "ground_state": {"method": "r²SCAN", "program": "dft", "energy_above_hull_meV_per_atom": 132}, "notes_on_the_results": {"notes": ["By their coarse meshes of k-points, the list's energies can be several meV off.", "Spins are parallel out to 2.81 Å, and opposed in half of the Fe–Fe pairs at 4.43 Å and in all at 4.55 Å. The spins form (110) layers 1.4 to 1.6 Å apart, three up and three down.", "This is the lowest state found from 17 collinear starts. The list's distances and energies, per Fe, are from rougher runs with fewer k-points, on the structure relaxed from parallel spins. With the two compared states relaxed and with the full k-points, this state lies 104 meV per Fe below parallel spins. The list leaves out further states, from −47 up.", "In its magnetic order, a distortion shifts atoms by up to 0.05 Å, which is averaged out in the structure that is given."]}}